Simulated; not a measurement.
{"formula": "AgIn5S8", "space_group": "F-43m", "property": "point defect", "of": {"defect": "Ag vacancy"}, "method": {"name": "HSE06 supercell at one k-point, with the atoms held where r²SCAN left them after a search in PBEsol, and corrected for its size", "program": "VASP 6.6.1, with our DFT code for the band gap and the permittivities, and pydefect 0.10.1 for the correction"}, "notes": ["Charges from +3 to −1 were calculated, in a supercell of 56 atoms whose images lie 10.9 Å apart. There, at one mean-value k-point, away from Γ, VASP relaxed 16 defect structures with PBEsol, and then, with r²SCAN, the best at each charge that the defect held. A relaxation stops, often at its first step in the second functional, once it is predicted to gain under 4 meV more in the first or 8 meV in the second, and that gain is counted. One that runs out of steps may have up to 50 meV left. The size correction (after Kumagai and Oba) uses a static permittivity of 12.8, from our DFT code's perturbation theory with r²SCAN. That functional gives this crystal a direct gap of only 0.51 eV, so the permittivity is a rough one, from a coarse k-mesh that avoids the points of high symmetry.", "The remaining notes are on the crystal's structure and ground state.", "r²SCAN puts Cu's and Ag's filled d levels too high, so such a compound's gap is typically 0.6 to 1.1 eV too narrow, and can close."], "caution": "Some of these results are doubtful; see the notes after them.", "values": {"host_band_gap_eV": 0.95, "stable_charges": [3, -1], "transition_levels": [{"charges": "+3/-1", "above_valence_band_eV": 0.46, "below_conduction_band_eV": 0.49}]}, "structure": {"cell": {"a": 10.882}, "sites": [["Ag", "4a", 0, 0, 0], ["In", "4c", 0.25, 0.25, 0.25], ["In", "16e", 0.6309, 0.6309, 0.6309], ["S", "16e", 0.3839, 0.3839, 0.3839], ["S", "16e", 0.8676, 0.8676, 0.8676]], "relaxed_in": "r²SCAN", "starting_structure": "a calculated one from the Materials Project"}, "ground_state": {"method": "r²SCAN", "program": "our DFT code", "energy_above_hull_meV_per_atom": 0, "magnetic_order": "none"}, "notes_on_the_results": {"notes": ["VASP then ran HSE06 on four of the defect's structures and on the perfect cell, with the atoms held. Those are the states that were stable in r²SCAN or might become so, and the hybrid hasn't tested any other charge. The valence-band top is the perfect cell's highest level, moved by r²SCAN's step from its k-point to the true top, and the gap of 0.9 eV is HSE06's by our DFT code.", "As the Fermi level rises through the gap, the defect's charge goes from +3 to −1. (+3/−1) lies 0.46 eV above the valence-band top and 0.49 eV below the conduction-band bottom. It takes more than one electron at once (negative U), and there the charge +2 lies 0.14 eV higher, +1 lies 0.31 eV higher and 0 lies 0.36 eV higher by a hydrogen-like estimate.", "Counting from the valence-band top, the study from r²SCAN's energies, in the same gap, has (+3/−1) at 0.42 eV.", "At a charge of −1, its 4 nearest S (at first 2.50 Å away) move about 0.1 Å inwards. At a charge of +3, one S atom nearby moves 3.2 Å, into the empty site, and then has 3 S at 2.28 to 2.36 Å.", "At a charge of +3 it has in effect become S on Ag's site beside a vacancy of S. No barrier to that change was calculated, so a plain vacancy may persist, with other levels. Only the nearest neighbours are listed, so longer bonds may be left out.", "The remaining notes are on the crystal's structure and ground state.", "Learned potentials relaxed some other structures of this formula and put them higher, and DFT didn't calculate them, so one may still be lower."], "on_the_method": {"known_error": "This sort of defect wasn't checked systematically, but donors' levels deeper than 0.1 eV were 0.3 eV from measured ones on average, and anion vacancies' 0.5 eV."}}, "run_times": {"this_property": ["Our DFT code, r²SCAN single point (14 atoms, 3×3×3 k-mesh): 5 s on 4 vCPUs (AMD EPYC 9R45).", "Our DFT code, HSE06 single point with band energies (14 atoms, 4×4×4 k-mesh, bands at 1 k-point): 77 s on 16 vCPUs (Intel Xeon).", "Our DFT code, HSE06 single point (14 atoms, 4×4×4 k-mesh): 43 s on 16 vCPUs (Intel Xeon).", "Our DFT code, r²SCAN single point with band energies (14 atoms, 4×4×4 k-mesh, bands at 4 k-points): 20 s on 4 vCPUs (Intel Xeon).", "Our DFT code, r²SCAN DFPT permittivity and Born charges with their ground state (14 atoms, 3×3×3 k-mesh): 5.4 min on 4 vCPUs (Intel Xeon).", "Our DFT code, r²SCAN DFPT Γ-point phonons with their ground state (14 atoms, 3×3×3 k-mesh): 10 min on 16 vCPUs (Intel Xeon).", "pydefect, finite-size charge corrections, 22 runs: 2 to 3 s each on 4 vCPUs (Intel Xeon), summing to 45 s.", "Its runs, timed or not, include those on the perfect crystal, and the semilocal search for the defect's structures."]}}